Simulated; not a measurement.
{"formula": "C11H9ClO4", "space_group": "P2_1", "property": "relaxed structure and formation energy", "method": {"name": "r²SCAN+rVV10", "program": "dft", "known_error": "On molecular and organic crystals with hydrogen in our tests, none with a Hubbard U, it put 14 formation energies 0.1 eV per atom below their measured enthalpies, and made volumes 5% too small, on average. Its competing phases and elements may have used any of our builds. Put on one zero, their energies agreed within 0.13 meV per atom in nine of ten, but about one magnetic run in fifty ended in another state."}, "notes": ["The hull is built from a list of measured and predicted phases of these elements, in the same method. Most of those were relaxed by a learned potential and then loosely by DFT, which in a few left the potential's cell as it was.", "The formation energy leaves out zero-point energy, which matters with so much hydrogen.", "The cohesive energy is relative to free atoms, and not to free molecules.", "An organic compound can lie far above the hull and still keep, since its bonds change only over high barriers.", "The groups are judged by their atoms' distances, and leave out bonds to metals.", "A label such as C1 counts that element's sites, in the structure's order.", "The formation energy is relative to graphite, H₂ molecules, O₂ molecules and Cl₂ molecules.", "Our list of phases has no other structure of this formula, so none was compared.", "In a crystal of molecules, the gap in r²SCAN+rVV10 was typically 35 to 45% narrower than by G₀W₀ in our tests."], "structure": {"cell": {"a": 3.7, "b": 11.009, "c": 11.633, "beta": 94.69}, "sites": [["C", "2a", 0.0393, 0, 0.1014], ["C", "2a", 0.0576, 0.3999, 0.8373], ["C", "2a", 0.0823, 0.5027, 0.0149], ["C", "2a", 0.1479, 0.263, 0.7003], ["C", "2a", 0.2613, 0.3056, 0.8891], ["C", "2a", 0.2857, 0.408, 0.0696], ["C", "2a", 0.3389, 0.9043, 0.6085], ["C", "2a", 0.4023, 0.0627, 0.4765], ["C", "2a", 0.3749, 0.3048, 0.0041], ["C", "2a", 0.4222, 0.8609, 0.7276], ["C", "2a", 0.3948, 0.4281, 0.1898], ["H", "2a", 0.0572, 0.6975, 0.3322], ["H", "2a", 0.0132, 0.5799, 0.0666], ["H", "2a", 0.1134, 0.0697, 0.4514], ["H", "2a", 0.2046, 0.0719, 0.1413], ["H", "2a", 0.3497, 0.2789, 0.6386], ["H", "2a", 0.3164, 0.5164, 0.2207], ["H", "2a", 0.5263, 0.0017, 0.4173], ["H", "2a", 0.463, 0.731, 0.9586], ["H", "2a", 0.5292, 0.1517, 0.4774], ["O", "2a", 0.024, 0.8764, 0.276], ["O", "2a", 0.1766, 0.8455, 0.5323], ["O", "2a", 0.3228, 0.2198, 0.8077], ["O", "2a", 0.4625, 0.0174, 0.5928], ["Cl", "2a", 0.2646, 0.7157, 0.7494]], "relaxed_in": "r²SCAN+rVV10", "before_relaxation": {"source": "a measured one from the Crystallography Open Database", "space_group": "P2_1", "cell": {"a": 3.9, "b": 11.116, "c": 11.977, "beta": 97.46}, "sites": [["C", "2a", 0.0237, 0, 0.0935], ["C", "2a", 0.0653, 0.4027, 0.8477], ["C", "2a", 0.1026, 0.5034, 0.0212], ["C", "2a", 0.1392, 0.2682, 0.7149], ["C", "2a", 0.2654, 0.3107, 0.8981], ["C", "2a", 0.3031, 0.4102, 0.0745], ["C", "2a", 0.3224, 0.902, 0.607], ["C", "2a", 0.3751, 0.0608, 0.4799], ["C", "2a", 0.3872, 0.31, 0.0105], ["C", "2a", 0.4093, 0.8613, 0.7261], ["C", "2a", 0.4195, 0.4284, 0.1942], ["H", "2a", 0.0328, 0.7101, 0.3164], ["H", "2a", 0.0518, 0.5696, 0.0636], ["H", "2a", 0.1324, 0.075, 0.4591], ["H", "2a", 0.1615, 0.0613, 0.1279], ["H", "2a", 0.3021, 0.28, 0.6612], ["H", "2a", 0.3605, 0.5036, 0.2199], ["H", "2a", 0.4549, 0.0037, 0.4289], ["H", "2a", 0.4809, 0.7465, 0.9566], ["H", "2a", 0.4992, 0.135, 0.4764], ["O", "2a", 0.0244, 0.8793, 0.2653], ["O", "2a", 0.1755, 0.8424, 0.5333], ["O", "2a", 0.3162, 0.224, 0.8186], ["O", "2a", 0.4335, 0.0138, 0.5927], ["Cl", "2a", 0.2676, 0.7163, 0.7458]]}}, "values": {"formation_energy_eV_per_atom": -0.283, "energy_above_hull_meV_per_atom": 302, "cohesive_energy_eV_per_atom": 5.02, "band_gap_eV": 2.24, "gap_is_direct": true, "least_direct_gap_eV": 2.24, "density_g_per_cm3": 1.69, "volume_Å3_per_atom": 9.44, "magnetic_order": "none", "covalent_groups_of_non_metals_per_formula_unit": {"C11H9ClO4": 1}, "dimensions_of_bonding": 0, "is_polar": true, "nearest_neighbours_Å": {"C–H": 1.08, "C–O": 1.22, "C–C": 1.35, "C–Cl": 1.73}, "neighbours": {"C1, C3, C9 and C11": "1 H at 1.08 Å and 2 C at 1.35 to 1.44 Å (C–C–C 116 to 134°)", "C2 and C5": "1 O at 1.35 to 1.37 Å and 2 C at 1.37 to 1.39 Å", "C4": "2 H at 1.09 Å (112° apart) and 2 O at 1.44 Å (O–C–O 107°)", "C6": "3 C (1 at 1.41, 1 at 1.42 and 1 at 1.44 Å)", "C7": "2 O at 1.22 and 1.34 Å and 1 C at 1.47 Å", "C8": "3 H at 1.09 Å and 1 O at 1.44 Å", "C10": "2 C at 1.35 and 1.47 Å (123° apart) and 1 Cl at 1.73 Å", "H1, H2, H3, H4, H5, H6, H7, H8 and H9": "1 C at 1.08 to 1.09 Å", "O1, O3 and O4": "2 C at 1.34 to 1.44 Å (106 to 115° apart)", "O2": "1 C at 1.22 Å", "Cl": "1 C at 1.73 Å"}, "lowest_mixture_of_other_formulas": [{"formula": "(H3O)Cl·3H2O", "space_group": "P2_1", "share_of_atoms": 0.56, "formation_energy_eV_per_atom": -1.045, "structure_is_by_analogy": true}, {"formula": "C", "share_of_atoms": 0.44}], "energy_above_that_mixture_meV_per_atom": 302}, "measured": ["Measured at an unlisted temperature: a = 3.900 Å, b = 11.116 Å, c = 11.977 Å and β = 97.46° (Journal of the American Chemical Society, 2003; COD 4113574). The relaxed volume is 8.3% smaller. In the measured cell, the relaxed fractional coordinates put every atom but H within 0.19 Å of its measured place, and every H within 0.35 Å. A measured place of H is often rough, above all where it was found with X-rays, which hardly see H and put it too near the atom that it is bonded to."], "notes_on_the_results": {"notes": ["DFT reaches this structure both by itself and after a learned potential has taken the relaxation's first steps. No distortion of lower symmetry was looked for, except any that an order of spins or orbitals brings, so the crystal may be unstable against one.", "Its volume ends 8% smaller than in the measured structure from which it began. The calculation leaves out thermal and zero-point expansion.", "The strongest bonds, judged by their lengths, form separate C₁₁H₉O₄Cl groups, and the shortest contact between those is H–H at 2.30 Å. Between atoms other than H it is O–O at 3.01 Å.", "No moments survive from a start with parallel spins.", "The band gap is direct, at the zone-boundary point k = (0, 0, 0.5). Here k is in the reciprocal axes of the conventional cell."]}, "run_times": {"relaxation_and_ground_state": ["The learned potential PET-MAD, first guess at the structure, which DFT may not use (50 atoms): 30 s on 4 vCPUs (AMD EPYC).", "r²SCAN+rVV10 single point, 2 runs (50 atoms, 20 k-points, spin-polarised): 16 to 20 s each on 16 vCPUs (AMD EPYC).", "r²SCAN+rVV10 relaxation, 5 runs (50 atoms): from 10 s (20 k-points, 2 steps) to 45 s (20 k-points, 15 steps) on 16 vCPUs (AMD EPYC), summing to 1.9 min.", "r²SCAN+rVV10 single point with band energies, 2 runs (50 atoms, 24 k-points): 11 s (bands at 13 k-points) and 22 s (bands at 65 k-points) on 16 vCPUs (AMD EPYC).", "Together these used 51 vCPU-minutes."]}}